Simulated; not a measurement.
{"formula": "Cs3IO5", "space_group": "Cmcm", "property": "point defect", "of": {"defect": "O vacancy", "site": ["O", "8g", 0.1921, 0.7481, 0.25]}, "method": {"name": "r²SCAN supercell at one k-point, searched from several starting structures in PBEsol, corrected for its size, and set against HSE06's band edges", "program": "VASP 6.6.1, with our DFT code for the band edges and the permittivity, and pydefect 0.10.1 for the correction", "known_error": "Seven anion vacancies' levels were 0.6 eV from measured ones on average; formation energies were 0.5 eV off for Schottky and Frenkel pairs, nearly all in halides, and a like calculation of neutral oxygen vacancies was 0.8 eV off."}, "notes": ["The remaining notes are on the crystal's structure and ground state.", "The gap in r²SCAN is typically 20 to 30% too narrow, by our tests."], "caution": "Some of these results are doubtful; see the notes after them.", "values": {"host_band_gap_eV": 3.98, "stable_charges": [2, 1, 0], "further_charges_may_be_stable": true, "transition_levels": [{"charges": "+2/+1", "above_valence_band_eV": 0.45, "below_conduction_band_eV": 3.52}, {"charges": "+1/0", "above_valence_band_eV": 1.54, "below_conduction_band_eV": 2.44}], "formation_energy_with_fermi_level_at_valence_band_top_eV": {"+2": -1.59, "+1": -1.14, "0": 0.4}, "formation_energy_with_fermi_level_in_mid_gap_eV": 0.4, "growth_for_these_energies": {"chemical_potentials_from_elements_at_0_K_eV": {"O": -0.89}, "in_equilibrium_with": ["solid Cs₅IO₆ (structure by analogy)", "solid CsI from the Materials Project"]}, "unpaired_electrons": {"+2": 0, "+1": 1, "0": 0}, "capture_of_a_carrier": {"charge_before": 1, "captures": "electron", "zero_phonon_line_eV": 2.44, "relaxation_energy_eV": 1.18, "mean_phonon_energy_meV": 50, "huang_rhys_factor": 23.6, "classical_barrier_to_nonradiative_capture_eV": 0.33, "emission_peak_if_radiative_eV": 1.25, "emission_width_at_300_K_eV": 0.66}}, "structure": {"cell": {"a": 9.696, "b": 8.817, "c": 9.321}, "sites": [["Cs", "4c", 0, 0.2008, 0.25], ["Cs", "8e", 0.2711, 0, 0], ["I", "4c", 0, 0.7415, 0.25], ["O", "4c", 0, 0.5339, 0.25], ["O", "8f", 0, 0.1685, 0.5722], ["O", "8g", 0.1921, 0.7481, 0.25]], "relaxed_in": "r²SCAN", "starting_structure": "a calculated one from the Materials Cloud three-dimensional crystals database, as copied in the data set Massive Atomic Diversity"}, "ground_state": {"method": "r²SCAN", "program": "our DFT code", "energy_above_hull_meV_per_atom": 0, "magnetic_order": "none"}, "notes_on_the_results": {"notes": ["Charges from +2 to 0 were calculated, in a supercell of 54 atoms whose images lie 9.7 Å apart. There, at one mean-value k-point, away from Γ, VASP relaxed seven defect structures with PBEsol, and then, with r²SCAN, the best at each charge that the defect held. A relaxation stops, often at its first step in the second functional, once it is predicted to gain under 4 meV more in the first or 8 meV in the second, and that gain is counted. One that runs out of steps may have up to 50 meV left. The size correction (after Kumagai and Oba) uses a static permittivity of 7.9 to 9.3 by axis. Of two sites it is on the one that is lowest at a charge of +2, by 0.17 eV in PBEsol. Its other charges were started only there, and on another site its levels may differ.", "Aligned by the mean electrostatic potential, HSE06's valence-band top lies 0.86 eV below r²SCAN's, and its conduction-band bottom 0.34 eV above r²SCAN's, whose gap is 2.77 eV with the supercell's settings. These values leave out spin–orbit coupling, which hardly changes the ground state's gap. Unless it is said below, a deep level stays put while those edges move, so its depth changes by that edge's shift.", "At a charge of +2, its nearest I (at first 1.86 Å away) moves about 0.2 Å outwards. At a charge of +1, with one unpaired electron and 79% of the atoms' spin on two O, its nearest I (at first 1.86 Å away) moves about 0.1 Å outwards. At a charge of 0, its nearest I (at first 1.86 Å away) moves by under 0.05 Å on average.", "By these energies the crystal can't form from I₂ and O₂ at 1000 K and 1 bar (−1.06 eV for I and −1.10 eV for O), so the growth that needs the least of those gases is taken, whether or not it is the best.", "At a charge of +1 the defect can capture an electron from the conduction-band bottom, which frees 2.44 eV. The atoms then move, by 5.1 amu^½ Å in mass-weighted distance, and give 1.18 eV to phonons, so the emission peaks at 1.25 eV. Of that relaxation, 0.40 eV is the correction for the cell's size, mostly for the ions' polarisation beyond it. The motion and its forces are only those within the cell. By the forces that set off that motion, the phonons' mean energy is 50 meV, and so the Huang–Rhys factor is 24. That makes the band 0.57 eV wide at half its height in the cold, and 0.66 eV at 300 K. The two states' parabolas cross 0.33 eV up, which is the classical barrier to capture without light. Any error in HSE06's gap passes into these energies. Stiff modes rule the phonons' mean energy, so the Huang–Rhys factor is a lower bound. The electron is taken from its band's edge, though by this method it first traps itself in this crystal, by 1.52 eV, which would lower the zero-phonon line by as much. In our tests in GaN, this method's emission peaks were 0.15 to 0.9 eV too low.", "It didn't settle on every site, so a lower one may have been missed. No run was made at a negative charge, since the search stops where PBEsol shows no level of the defect's own for more electrons, so such a state isn't ruled out.", "With the Fermi level less than 1.14 eV above the valence-band top its energy is below zero, so it would form until it had pushed the Fermi level back.", "The level (+2/+1) lies inside r²SCAN's own valence band, and would leave the gap if it moved with that edge to HSE06's. By this method, the last hole at a charge of +2 is bound hardly more deeply, if at all, than one that traps itself in the perfect crystal, which gains 0.91 eV with its self-interaction avoided. So it may belong or pass to the host, and that charge may not be stable. HSE06 often makes so wide a gap too narrow, by a few tenths of an eV or, in the widest, by over 2 eV, so levels may lie further from one edge or both than is given, and one just inside the true gap may be missed. The edges' error also passes into the formation energies of charged states, and of those with a shallow or localised carrier."]}, "run_times": {"this_property": ["Our DFT code, r²SCAN single point (18 atoms, 32 k-points): 17 s on 4 vCPUs (AMD EPYC).", "Our DFT code, HSE06 single point (18 atoms, 32 k-points): 71 s on 16 vCPUs (AMD EPYC).", "Our DFT code, r²SCAN single point with band energies (18 atoms, 64 k-points, bands at 4 k-points): 28 s on 4 vCPUs (AMD EPYC).", "Our DFT code, r²SCAN DFPT Γ-point phonons, permittivity and Born charges with their ground state (18 atoms, 36 k-points, further k-points of its own for the field's response): 55 s on 16 vCPUs (Intel Xeon).", "pydefect, finite-size charge corrections, 8 runs: 2 to 4 s each on 4 vCPUs (AMD EPYC), summing to 21 s.", "Its runs, timed or not, include those on the perfect crystal, and any on an element, but not those behind its hull of competing phases."]}}